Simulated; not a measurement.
{"formula": "Sr2MnWO6", "space_group": "C2/m", "property": "effective masses", "method": {"name": "r²SCAN+U without spin–orbit coupling or phonons, as the bare bands' conductivity masses, averaged over each edge's carriers at 300 K", "program": "The DFT code and BoltzTraP2 26.3.1"}, "notes": ["A carrier's mass is the harmonic mean over directions.", "The distance to the next band is the least at one k-point, among the states within 0.1 eV of the edge.", "The masses are averaged over magnetic domains.", "Spin–orbit coupling on its heavy atoms can change the masses markedly.", "The moments are held in their order, which a real crystal may have lost at 300 K. Another order, even of nearly the same energy, can halve or double a heavy mass.", "These masses can depend strongly on the U, and with the same U two codes differed by a quarter in one of our tests. Real carriers in such a crystal may hop as small polarons, which are left out.", "The remaining notes are on the crystal's structure and ground state.", "In our tests on oxides of divalent Mn or Ni, the gap in r²SCAN with a U was mostly too narrow, by up to 1.8 eV.", "r²SCAN+U can choose the wrong magnetic order, or give one to a crystal that really has none."], "caution": "Some of these results are doubtful; see the notes after them.", "structure": {"cell": {"a": 9.806, "b": 5.662, "c": 5.727, "beta": 125.37}, "sites": [["Sr", "4i", 0.2498, 0, 0.7434], ["Mn", "2a", 0, 0, 0], ["W", "2d", 0, 0.5, 0.5], ["O", "4i", 0.2655, 0, 0.1947], ["O", "8j", 0.0382, 0.2618, 0.3047]], "relaxed_in": "r²SCAN+U (U = 1.7 eV on Mn and 3 eV on W)", "starting_structure": "a calculated one from the Alexandria database"}, "values": {"electron_mass_mₑ": 2.4, "electron_masses_by_direction_mₑ": {"at 3° from c": 1.5, "along b": 2.4, "at 3° from the normal to the bc plane": 5.3}, "electron_density_of_states_mass_mₑ": 3.2, "effective_density_of_conduction_states_at_300_K_per_cm3": 1.5e+20, "distance_to_the_next_conduction_band_of_its_spin_eV": 0.15, "hole_mass_mₑ": 5.9, "hole_masses_by_direction_mₑ": {"at 12° from the normal to the bc plane": 4.6, "at 12° from c": 6.1, "along b": 8.0}, "hole_density_of_states_mass_mₑ": 10, "effective_density_of_valence_states_at_300_K_per_cm3": 8.3e+20, "distance_to_the_next_valence_band_of_its_spin_eV": 0.04}, "ground_state": {"method": "r²SCAN+U", "program": "dft", "energy_above_hull_meV_per_atom": 0, "magnetic_order": "antiferromagnetic"}, "notes_on_the_results": {"notes": ["The magnetic cell is twice as large as the crystal's primitive cell. That folds the bands, so the next band can be the same one, brought from another wavevector."], "on_the_method": {"known_error": "We have no test on magnets or on bands as narrow as its holes', whose masses depend strongly on the functional and the U, and whose real carriers often hop as small polarons."}}, "run_times": {"this_property": ["r²SCAN+U single point with band energies, 5 runs (20 atoms, 168 k-points, spin-polarised): from 43 s (bands at 114 k-points) to 82 s (bands at 320 k-points) on 16 vCPUs (AMD EPYC), summing to 4.9 min.", "BoltzTraP2, band interpolation and Boltzmann transport (20 atoms, 14 bands, 643 irreducible k-points): 16 s on 4 vCPUs (AMD EPYC).", "Together these used 79 vCPU-minutes."]}}